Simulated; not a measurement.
{"formula": "Ba7Al4Sb9", "space_group": "Pmmn", "property": "relaxed structure and formation energy", "method": {"name": "r²SCAN+rVV10", "program": "dft", "known_error": "On compounds with a large volume per atom in our tests, it missed measured formation enthalpies by 0.06 eV per atom and volumes by 1.7% on average. Its competing phases and elements may have used one too. Put on one zero, their energies agreed within 0.13 meV per atom in nine of ten, but about one magnetic run in fifty ended in another state."}, "notes": ["A learned potential took the relaxation's first steps, and DFT finished it. No distortion of lower symmetry was looked for, except any that an order of spins or orbitals brings, so the crystal may be unstable against one.", "The values with spin–orbit coupling rest on a further run, with no atom moved. All the others leave it out.", "The hull is built from a list of measured and predicted phases of these elements, in the same method. Most of those were relaxed by a learned potential and then loosely by DFT, which in a few left the potential's cell as it was.", "The states at the Fermi level are averaged over about 0.1 eV.", "A label such as Ba1 counts that element's sites, in the structure's order.", "The formation energy is relative to bcc Ba, fcc Al and rhombohedral Sb.", "Our list of phases has no other structure of this formula, so none was compared."], "values": {"formation_energy_eV_per_atom": -0.99, "energy_above_hull_meV_per_atom": 0, "cohesive_energy_eV_per_atom": 3.78, "band_gap_eV": 0.0, "states_at_fermi_level_per_eV_per_atom": 0.03, "unenhanced_sommerfeld_coefficient_mJ_per_K2_per_mol_of_atoms": 0.06, "density_g_per_cm3": 5.09, "volume_Å3_per_atom": 35.33, "magnetic_order": "none", "formation_energy_with_spin_orbit_eV_per_atom": -0.991, "band_gap_with_spin_orbit_eV": 0.0, "states_at_fermi_level_with_spin_orbit_per_eV_per_atom": 0.03, "dimensions_of_bonding": 3, "is_polar": false, "nearest_neighbours_Å": {"Al–Sb": 2.62, "Ba–Sb": 3.31}, "neighbours": {"Ba1": "5 Sb (1 at 3.31 and 4 at 3.43 Å) and 4 Al (2 at 3.39 and 2 at 3.66 Å) [1 more Sb at 3.87 Å]", "Ba2": "8 Sb at 3.49 to 4.38 Å and 1 Al at 3.62 Å [2 more Al at 4.32 Å]", "Ba3": "7 Sb at 3.47 to 3.79 Å and 1 Al at 3.62 Å", "Al1": "4 Sb (1 at 2.62, 1 at 2.68 and 2 at 2.73 Å) and 4 Ba (1 at 3.39 and 3 at 3.62 Å)", "Al2": "4 Sb (2 at 2.68 and 2 at 2.73 Å) and 1 Ba at 3.66 Å", "Sb1": "2 Al at 2.68 Å (118° apart) and 6 Ba (1 at 3.31, 4 at 3.79 and 1 at 3.87 Å)", "Sb2": "2 Al at 2.73 Å (89° apart), 1 Sb at 3.30 Å and 4 Ba at 3.68 Å [2 more Ba at 4.38 Å]", "Sb3": "2 Al at 2.73 Å (90° apart), 2 Sb at 3.30 and 3.88 Å and 6 Ba (4 at 3.76 and 2 at 4.28 Å)", "Sb4": "1 Al at 2.62 Å and 6 Ba at 3.47 to 3.85 Å", "Sb5": "2 Al at 2.68 and 2.73 Å (110° apart) and 5 Ba at 3.43 to 3.68 Å"}, "shortest_distances_of_other_pairs_Å": {"Al–Al": 3.85}, "lowest_mixture_of_other_formulas": [{"formula": "Ba3Al2Sb4", "space_group": "Pnma", "share_of_atoms": 0.81, "formation_energy_eV_per_atom": -0.947, "structure_is_by_analogy": true}, {"formula": "Ba3AlSb3", "space_group": "Cmce", "share_of_atoms": 0.14, "formation_energy_eV_per_atom": -1.136, "structure_is_from": "the Materials Project"}, {"formula": "Ba2Sb3", "space_group": "P2_1/c", "share_of_atoms": 0.05, "formation_energy_eV_per_atom": -1.057, "structure_is_from": "the Materials Project"}], "energy_above_that_mixture_meV_per_atom": -11}, "measured": ["Measured: density 5.14 g/cm³ (orthorhombic, single crystal, X-ray density).", "Measured: density 5.14 g/cm³ (orthorhombic, calculated from the unit cell, X-ray diffraction)."], "structure": {"origin_choice": 2, "cell": {"a": 10.854, "b": 18.137, "c": 7.178}, "sites": [["Ba", "2a", 0.25, 0.25, 0.0885], ["Ba", "4e", 0.25, 0.5366, 0.0441], ["Ba", "8g", 0.0233, 0.6257, 0.5475], ["Al", "4e", 0.25, 0.123, 0.7412], ["Al", "4f", 0.5728, 0.25, 0.9409], ["Sb", "2a", 0.25, 0.25, 0.5494], ["Sb", "2b", 0.25, 0.75, 0.3298], ["Sb", "2b", 0.25, 0.75, 0.7894], ["Sb", "4e", 0.25, 0.0085, 0.5193], ["Sb", "8g", 0.0411, 0.1187, 0.9531]], "relaxed_in": "r²SCAN+rVV10", "before_relaxation": {"source": "a calculated one from the Materials Project", "space_group": "Pmmn", "origin_choice": 2, "cell": {"a": 10.895, "b": 18.382, "c": 7.27}, "sites": [["Ba", "2a", 0.25, 0.25, 0.0904], ["Ba", "4e", 0.25, 0.5344, 0.0464], ["Ba", "8g", 0.0251, 0.6256, 0.5483], ["Al", "4e", 0.25, 0.1244, 0.7408], ["Al", "4f", 0.5739, 0.25, 0.9394], ["Sb", "2a", 0.25, 0.25, 0.5499], ["Sb", "2b", 0.25, 0.75, 0.3312], ["Sb", "2b", 0.25, 0.75, 0.7928], ["Sb", "4e", 0.25, 0.0099, 0.5229], ["Sb", "8g", 0.0405, 0.1203, 0.9509]]}}, "notes_on_the_results": {"notes": ["The relaxed crystal is itself among the listed phases, one from the Materials Project, and the Materials Project or the COD lists a sample in its space group.", "No moments survive from a start with parallel spins. The first, coarse run had moments, which died in the relaxation."]}, "run_times": {"relaxation_and_ground_state": ["The learned potential PET-MAD, first guess at the structure, which DFT may not use (40 atoms): 14 s on 4 vCPUs (AMD EPYC).", "r²SCAN+rVV10 single point, 3 runs (40 atoms): from 25 s (30 k-points, light settings) to 39 s (30 k-points, spin-polarised, light settings) on 16 vCPUs (AMD EPYC), summing to 90 s.", "r²SCAN+rVV10 relaxation, 3 runs (40 atoms): from 69 s (60 k-points, 4 steps) to 3.6 min (30 k-points, spin-polarised, 7 steps) on 16 vCPUs (AMD EPYC), summing to 7.9 min.", "r²SCAN+rVV10 single point with band energies (40 atoms, 36 k-points, bands at 66 k-points): 1.9 min on 16 vCPUs (AMD EPYC).", "r²SCAN+rVV10 single point with density of states (40 atoms, 18 k-points, 144-point k-mesh for the density of states): 51 s on 16 vCPUs (AMD EPYC).", "r²SCAN+rVV10+SOC single point with density of states (40 atoms, 18 k-points, 144-point k-mesh for the density of states): 4.2 min on 16 vCPUs (AMD EPYC).", "Together these used 4.4 vCPU-hours."]}}